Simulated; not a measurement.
{"formula": "SrSbS2F", "space_group": "P-1", "property": "point defect", "of": {"defect": "F on S's site", "site": ["S", "2i", 0.2186, 0.9615, 0.1909]}, "method": {"name": "r²SCAN+rVV10 supercell at one k-point, searched from several starting structures in PBEsol, corrected for its size, and set against HSE06's band edges", "program": "VASP 6.6.1, with our DFT code for the band edges and the permittivity, and pydefect 0.10.1 for the correction"}, "notes": ["Charges from +1 to −1 were calculated, in a supercell of 80 atoms whose images lie 11.7 Å apart. There, at one mean-value k-point, away from Γ, VASP relaxed 13 defect structures with PBEsol, and then, with r²SCAN+rVV10, the best at each charge that the defect held. A relaxation stops, often at its first step in the second functional, once it is predicted to gain under 4 meV more in the first or 8 meV in the second, and that gain is counted. One that runs out of steps may have up to 50 meV left. The size correction (after Kumagai and Oba) uses a static permittivity of 10.0 to 14.3 by axis. Of three sites it is on the one that is lowest at a charge of +1, by 0.08 and 0.70 eV in PBEsol. Its other charges were started only there, and on another site its levels may differ. Of the four sites that S has, only three were calculated.", "Only the nearest neighbours are listed, so longer bonds may be left out.", "The remaining notes are on the crystal's structure and ground state.", "The gap in r²SCAN+rVV10 is typically 20 to 30% too narrow, by our tests."], "caution": "Some of these results are doubtful; see the notes after them.", "structure": {"cell": {"a": 5.785, "b": 5.857, "c": 13.34, "alpha": 85.58, "beta": 86.12, "gamma": 89.84}, "sites": [["Sr", "2i", 0.2318, 0.4792, 0.106], ["Sr", "2i", 0.2682, 0.0162, 0.8939], ["Sb", "2i", 0.2295, 0.9635, 0.3688], ["Sb", "2i", 0.2735, 0.5975, 0.6318], ["S", "2i", 0.1599, 0.3813, 0.3772], ["S", "2i", 0.2186, 0.9615, 0.1909], ["S", "2i", 0.2809, 0.5278, 0.8093], ["S", "2i", 0.335, 0.0203, 0.6291], ["F", "2i", 0.0001, 0.2489, 0.9993], ["F", "2i", 0.5, 0.2516, 0.9992]], "relaxed_in": "r²SCAN+rVV10", "starting_structure": "a calculated one from the Open Quantum Materials Database"}, "values": {"host_band_gap_eV": 2.06, "stable_charges": null, "transition_levels": [{"charges": "+1/0", "above_valence_band_eV": null, "below_conduction_band_eV": null}, {"charges": "0/-1", "above_valence_band_eV": null, "below_conduction_band_eV": null}], "formation_energy_with_fermi_level_at_valence_band_top_eV": {"+1": -0.48, "0": null, "-1": 3.21}, "formation_energy_with_fermi_level_in_mid_gap_eV": null, "growth_for_these_energies": {"favours_the_defect": "most", "chemical_potentials_from_elements_at_0_K_eV": {"F": -3.91, "S": -0.53}, "in_equilibrium_with": ["elemental Sb", "solid SrF₂ from the Materials Project", "solid Sb₂S₃ from the Materials Project"]}, "opposite_growth": {"chemical_potentials_from_elements_at_0_K_eV": {"F": -3.96, "S": 0.0}, "in_equilibrium_with": ["elemental S", "solid Sr₆Sb₆S₁₇ from the Materials Project"], "adds_to_formation_energy_eV": 0.58}, "unpaired_electrons": {"+1": 0, "0": 1, "-1": 0}}, "ground_state": {"method": "r²SCAN+rVV10", "program": "our DFT code", "energy_above_hull_meV_per_atom": 0, "magnetic_order": "none"}, "notes_on_the_results": {"notes": ["Aligned by the mean electrostatic potential, HSE06's valence-band top lies 0.31 eV below r²SCAN+rVV10's, and its conduction-band bottom 0.16 eV above r²SCAN+rVV10's, whose gap is 1.59 eV with the supercell's settings. These values leave out spin–orbit coupling, which hardly changes the ground state's gap. Unless it is said below, a deep level stays put while those edges move, so its depth changes by that edge's shift.", "At a charge of +1, it has 1 Sb at 2.09 Å and 2 Sr at 2.94 Å, where S had 1 Sb at 2.38 Å and 4 Sr at 3.10 to 3.15 Å (of which 2 Sr are now 3.58 to 3.64 Å away), and lies 0.5 Å off the site. At a charge of −1, it has 1 Sb at 2.11 Å and 2 Sr at 2.89 to 2.98 Å, where S had 1 Sb at 2.38 Å and 4 Sr at 3.10 to 3.15 Å (of which 2 Sr are now 3.44 to 3.48 Å away), and lies 0.4 Å off the site, and one S atom has moved 0.9 Å off its site. At a charge of 0 the defect has the localised electron. It is shared by two Sb, which close from 5.79 to 5.63 Å and hold 33% and 14% of its orbital. A bond forms between one S and one Sb, which close from 3.27 to 2.73 Å.", "The following capture's numbers are only for information, and aren't settled, since the energy of one of its two charges isn't. At a charge of 0 the defect can capture a hole from the valence-band top, which frees 1.83 eV. The atoms then move, by 4.5 amu^½ Å in mass-weighted distance, and give 0.63 eV to phonons, so the emission peaks at 1.20 eV. Of that relaxation, 0.12 eV is the correction for the cell's size, mostly for the ions' polarisation beyond it. The motion and its forces are only those within the cell. By the forces that set off that motion, the phonons' mean energy is 20 meV, and so the Huang–Rhys factor is 32. That makes the band 0.26 eV wide at half its height in the cold, and 0.43 eV at 300 K. The two states' parabolas cross 0.57 eV up, which is the classical barrier to capture without light. Any error in HSE06's gap passes into these energies.", "At a charge of 0 the electron is loosely trapped. In our tests such ones came out up to 1.1 eV deeper than in HSE06, so that charge's energy and levels aren't settled. That charge may be the lowest in mid-gap, so the energy there isn't settled.", "These numbers aren't settled, and are only for information. The charges that came out stable are +1, 0 and −1. With the Fermi level at the valence-band top, the formation energy came out at 1.34 eV at a charge of 0. A localised carrier's energy is from an orbital of the distorted cell without it, and moves with its band edge from r²SCAN to HSE06. Counted from the valence-band top, the runs put the level (+1/0) at 1.83 eV and the level (0/−1) at 1.86 eV. In mid-gap the formation energy came out at 0.55 eV.", "F₂ is taken as no richer than at 1000 K and 1 bar, and all else is at 0 K. With the Fermi level less than 0.48 eV above the valence-band top its energy is below zero, so it would form until it had pushed the Fermi level back."], "on_the_method": {"known_error": "This sort of defect wasn't checked systematically, but donors' levels deeper than 0.1 eV were 0.4 eV from measured ones on average, and anion vacancies' 0.6 eV; formation energies were 0.5 eV off for Schottky and Frenkel pairs, nearly all in halides, and a like calculation of neutral oxygen vacancies was 0.8 eV off."}}, "run_times": {"this_property": ["Our DFT code, r²SCAN single point (20 atoms, 24 k-points): 19 s on 4 vCPUs (AMD EPYC).", "Our DFT code, r²SCAN single point (20 atoms, 100 k-points): 16 s on 16 vCPUs (AMD EPYC).", "Our DFT code, r²SCAN single point with band energies, 3 runs (20 atoms, 24 k-points): from 8 s (bands at 15 k-points) to 13 s (bands at 70 k-points) on 16 vCPUs (AMD EPYC), summing to 33 s.", "Our DFT code, HSE06 single point with band energies (20 atoms, 24 k-points, bands at 3 k-points): 2.0 min on 32 vCPUs (Intel Xeon).", "Our DFT code, r²SCAN single point with band energies (20 atoms, 50 k-points, bands at 4 k-points): 13 s on 16 vCPUs (Intel Xeon).", "Our DFT code, r²SCAN DFPT Γ-point phonons, permittivity and Born charges with their ground state (20 atoms, 36 k-points, further k-points of its own for the field's response): 4.0 min on 16 vCPUs (Intel Xeon).", "pydefect, finite-size charge corrections, 14 runs: 2 to 3 s each on 4 vCPUs, summing to 31 s.", "Its runs, timed or not, include those on the perfect crystal, and any on an element, but not those behind its hull of competing phases."]}}